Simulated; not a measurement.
{"formula": "YPO4", "space_group": "I4_1/amd", "property": "the gap and the moments in HISS, a hybrid with two range separations", "method": {"name": "a middle-range hybrid, starting from the crystal as relaxed in r²SCAN", "program": "dft", "run_in": "HISS", "in_general": "HISS has exact exchange only at middle range (Lucero et al., 2012). Spin–orbit coupling and zero-point motion are left out. Allowing for those, in our tests it usually beat HSE06 in main-group semiconductors above 1.5 eV (tetrahedral ones mostly within 0.3), copper and silver halides, and wide-gap ionic crystals, though there it stays too narrow. Narrower gaps were too wide, and transition-metal oxides' by up to 3 eV. The DFT code gives the levels and the moments, and our own scripts find the band edges among them.", "caveats": ["The authors of HISS fitted its three parameters partly to the band gaps of a small set of solids, and this crystal may have been among them."]}, "notes": ["The DFT code calculated the crystal as relaxed in r²SCAN, with no atom moved, in HISS, which has exact exchange only at middle range, on PBE: at most 36%, where two electrons are 0.8 Å apart, and none where they meet or are far apart."], "values": {"band_gap_by_HISS_in_eV": 8.85, "excess_of_the_least_direct_gap_over_the_band_gap_by_HISS_in_eV": 0.21}, "structure": {"origin_choice": 2, "cell": {"a": 6.904, "c": 6.026}, "sites": [["Y", "4a", 0, 0.75, 0.125], ["P", "4b", 0, 0.25, 0.375], ["O", "16h", 0, 0.0754, 0.2157]], "relaxed_in": "r²SCAN", "starting_structure": "a measured one from the Crystallography Open Database"}, "notes_on_the_results": {"notes": ["Band gap (HISS): 8.85 eV, indirect, from Γ to a point near k = (0.36, 0.36, 0). The least direct gap is 9.06 eV, at a point near k = (0.19, 0.19, 0). r²SCAN's own gap is 6.59 eV, and its least direct gap is 6.79 eV. Here k is in the reciprocal axes of the conventional cell."]}, "run_times": {"this_calculation": ["HISS single point with band energies (12 atoms, 32 k-points, bands at 3 k-points): 21 s on 16 vCPUs (Intel Xeon)."]}}